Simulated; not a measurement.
{"formula": "Co2(SO4)3", "space_group": "Pbcn", "property": "magnetic ground state among collinear orders", "method": {"name": "r²SCAN+U (U = 2.3 eV on Co)", "program": "dft", "known_error": "On oxides and halides with a U in our tests, it told rightly whether a magnet has a net moment or is an antiferromagnet in 158 of 184, missed measured ordered moments by 0.3 μB on average, and gave an order to 10 of 11 that really have none. Its competing phases and elements may have used any of our builds. Put on one zero, their energies agreed within 0.13 meV per atom in nine of ten, but about one magnetic run in fifty ended in another state."}, "notes": ["The moments are spins alone, and a site's is that within a sphere whose radius is about 0.4 of its atom's shortest bond.", "A label such as O1 counts that element's sites, in the structure's order.", "In our tests on oxides, the gap in r²SCAN with a U missed measured ones by 0.5 eV on average, and was about as often too wide as too narrow."], "caution": "Some of these results are doubtful; see the notes after them.", "values": {"magnetic_order": "antiferromagnetic", "kind_of_order_is_decided_in_this_method": false, "net_moment_μB_per_formula_unit": 0.0, "site_moments_μB": {"Co": [3.05, -3.05], "O1": [0.05, -0.05], "O3": [0.1, -0.1], "O4": [0.11, -0.11], "O5": [0.05, -0.05], "O6": [0.06, -0.06]}, "list_of_orders": [{"order": "the ground state's order (spins opposed in none of the Co–Co pairs at 4.45 Å, 2/3 at 5.16 Å and none at 5.85 Å)", "energy_meV_per_magnetic_atom": -13.9}, {"order": "spins opposed in none of the Co–Co pairs at 4.45 Å, 2/3 at 5.16 Å and all at 5.85 Å", "energy_meV_per_magnetic_atom": -11.6}, {"order": "spins opposed in all of the Co–Co pairs at 4.45 Å, half at 5.16 Å and half at 5.85 Å", "energy_meV_per_magnetic_atom": -11.3}, {"order": "spins opposed in 1/4 of the Co–Co pairs at 4.45 Å, 7/12 at 5.16 Å and 1/4 at 5.85 Å", "energy_meV_per_magnetic_atom": -10.3}, {"order": "parallel spins", "energy_meV_per_magnetic_atom": 0}]}, "structure": {"cell": {"a": 11.598, "b": 8.446, "c": 8.452}, "sites": [["Co", "8d", 0.1225, 0.2495, 0.047], ["S", "4c", 0, 0.5238, 0.25], ["S", "8d", 0.1491, 0.0916, 0.3877], ["O", "8d", 0.0292, 0.1396, 0.4075], ["O", "8d", 0.0415, 0.3789, 0.88], ["O", "8d", 0.0961, 0.4209, 0.1955], ["O", "8d", 0.1574, 0.0848, 0.8999], ["O", "8d", 0.194, 0.1328, 0.2302], ["O", "8d", 0.2196, 0.1631, 0.5133]], "relaxed_in": "r²SCAN+U (U = 2.3 eV on Co)", "starting_structure": "a calculated one from the Alexandria database"}, "ground_state": {"method": "r²SCAN+U", "program": "dft", "energy_above_hull_meV_per_atom": 38}, "notes_on_the_results": {"notes": ["By their coarse meshes of k-points, the list's energies can be several meV off.", "Another structure of this formula, one built by analogy with a form of Fe₂S₃O₁₂, in space group P-1, lies 8 meV per atom below the crystal.", "Spins are parallel out to 4.45 Å, and opposed in 2/3 of the Co–Co pairs at 5.16 Å and in none at 5.77 Å. The spins form alternating (010) layers, 4.2 Å apart.", "This is the lowest state found from 31 collinear starts. The list's distances and energies, per Co, are from rougher runs with fewer k-points, on the structure relaxed from parallel spins. With the full k-points, and relaxed only where that promised a gain, this state lies 13.9 meV per Co below parallel spins. Relaxing this order promised next to no gain, so its structure is the one to which the parallel start relaxed. The list leaves out further states, from −10.1 up.", "The electrons with a U may settle in several states, and this is the lowest that a search found in this cell."]}}